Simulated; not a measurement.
{"formula": "BiGaSe", "space_group": "P3m1", "property": "band gap", "method": {"name": "HSE06, without phonons or spin–orbit coupling, but for the values that name the coupling", "program": "dft", "known_error": "In our tests HSE06 closed several narrow gaps, of up to 0.3 eV, and an optical one of 0.75 eV. A zero can also be false where the real crystal has a lower symmetry."}, "notes": ["The calculation keeps the crystal's symmetry, so it could miss a gap that needs orbitals or charges to order, or atoms to pair."], "structure": {"cell": {"a": 3.616, "c": 7.4}, "sites": [["Bi", "1a", 0, 0, 0], ["Ga", "1a", 0, 0, 0.3661], ["Se", "1b", "1/3", "2/3", 0.5341]], "relaxed_in": "r²SCAN+rVV10", "starting_structure": "a calculated one from the Alexandria database"}, "values": {"band_gap_eV": 0.0, "band_gap_with_spin_orbit_eV": 0.0}, "ground_state": {"method": "r²SCAN+rVV10", "program": "dft", "energy_above_hull_meV_per_atom": 76, "band_gap_eV": 0.0, "band_gap_with_spin_orbit_eV": 0.0, "magnetic_order": "none"}, "notes_on_the_results": {"notes": ["When HSE06 is made self-consistent with spin–orbit coupling, there is still no gap.", "The remaining notes are on the crystal's structure and ground state.", "The crystal's relaxation began in space group Cm with 3 atoms in the primitive cell, and ended within 0.03 Å of the higher symmetry of space group P3m1."]}, "run_times": {"this_property": ["HSE06 single point with band energies (3 atoms, 192 k-points, bands at 7 k-points): 22 s on 16 vCPUs (AMD EPYC).", "r²SCAN+SOC single point with band energies (3 atoms, 324 k-points, with a search for the band edges over many further k-points): 11 s on 16 vCPUs (AMD EPYC).", "HSE06+SOC single point with band energies (3 atoms, 192 k-points, bands at 5 k-points): 2.1 min on 16 vCPUs (AMD EPYC).", "r²SCAN single point (3 atoms, 120 k-points): 7 s on 4 vCPUs (AMD EPYC).", "r²SCAN single point (3 atoms, 2,592 k-points): 15 s on 16 vCPUs (AMD EPYC).", "r²SCAN single point with band energies (3 atoms, 576 k-points, bands at 704 k-points): 36 s on 4 vCPUs (AMD EPYC).", "Together these used 50 vCPU-minutes."]}}